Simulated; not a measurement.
{"property": "core-level binding energies and their shifts (XPS)", "surface": "chlorinated monoclinic HfO₂(-111), with 2.3 terminal Cl and 6.9 bridging Cl per nm²", "species": "The face's own top atoms, with nothing added.", "structure_from": "r²SCAN+rVV10 in our DFT code relaxed it.", "series": ["Core levels of monoclinic HfO₂(-111), changing how the surface is ended"], "slab": "The slab was cut from the bulk crystal, with 3 trilayers, of which the lowest is held. Some of the top layer's O were each exchanged for two Cl, at places that were sought with the learned potential PET-MAD and ranked in r²SCAN+rVV10. Its back has the same ending, which is held too. Here its cell has 24 Cl, 36 Hf and 60 O in all, on 1.31 nm². Its Cl are crowded, as close as about 3 Å, so taking one off also releases strain.", "definition": "A binding energy is the energy that takes one electron out of that atom's core shell, with the other electrons relaxed and the nuclei held, as in the main line of an X-ray photoelectron spectrum (XPS). It counts from the clean face's vacuum level, with the substrate's own lines held where they are on the clean face, as spectra are aligned in practice. A measured spectrum counts from the sample's Fermi level, and so lies several eV lower, so it's the distances between the lines here, the substrate's included, that compare with one. A shift is this line less the other, so that a positive one is a higher binding energy. Its initial-state part is the change in the depth of the shell's Kohn–Sham level without a hole, and its final-state part is the rest, which is negative where the hole is better screened. Satellites, multiplets and vibrations are left out.", "method": "Plane-wave PAW DFT in VASP 6.6.1, in r²SCAN, HSE06 and PBEsol, all on that one structure, with a cutoff of 450 eV, real-space projectors, Gaussian smearing of 0.05 eV, the Γ point, and the Coulomb kernel cut off across the vacuum. The PAW files are Cl_GW, Hf_sv_GW and O. Each energy is the difference of two self-consistent total energies, with and without the hole (ΔSCF). The hole is spherical and has no spin, and the rest of the core is frozen. The runs have no spin. The electron leaves the slab. Our own classical correction turns the thin slab, with a hole in every cell, into a thick solid with one hole. It treats the hole as a charge in a layered dielectric (after Komsa and Pasquarello, Phys. Rev. Lett. 110, 095505, 2013), whose permittivity is the slab's own answer to a field in r²SCAN. With a hole the bands' fillings are held, with few or no empty bands, so VASP's warnings of too few bands and of their order are expected. The energy is minimised until a step gains under 3 meV, or for at most 16 steps (twice, if those still gain over 30), in PBEsol from the ground state's orbitals, and then in each other functional from the last one's. That aims at the state which grows out of the ground state, though where the hole pulls an empty level down, electrons can drift into it. Charges are Bader's, from critic2, and count the hole's own. They're only a rough guide to a shift, since a hole makes its atom's basin swell, and the border between two atoms of one element moves easily. A bond here is a distance within about 0.4 Å of the sum of two covalent radii.", "scale": "The calculation gives only differences, so each functional is made to match one measured line of each element, which no shift depends on: Cl 2p3/2 at 207.39 eV in HCl gas (as given by Beach, 1985); Hf 4f7/2 at 14.2 eV from the Fermi level in hafnium (as given by the X-Ray Data Booklet), with HSE06 made to match r²SCAN on HfCl4 gas instead; O 1s at 539.9 eV in H2O gas (as given by Ozaki et al., 2016). ", "known_errors": "Our lab check was on OH, water and small molecules on oxides, half of them on TiO₂. r²SCAN missed 14 measured shifts between two lines of one element in one sample by 0.30 eV on average, or 11% of their mean size (HSE06 by 0.31 eV and PBEsol by 0.29 eV), and by 1.1 at most, and had the right sign in 14 of the 14 of 0.2 eV or more. It missed 4 distances between lines of unlike elements by 0.34 eV on average, or 0.16% (HSE06 by 0.26 eV and PBEsol by 0.53 eV), and by 0.5 at most. That met our own marks. It had no case like this one, with such a species on this sort of substrate, so these values' errors may be larger. A transition metal's own line in a compound is less sure: r²SCAN missed 6 measured shifts of Ti, Cr, Fe and Co between gases by 0.45 eV on average, or 18% (HSE06 by 0.30 eV). The scale of Hf is set in a metallic crystal, and carries over to other materials less well. On such scales r²SCAN's binding energies of gases were off from measurements by -0.1 to +0.1 eV for Sn, -1.2 to -0.3 eV for Ti, -1.1 to -0.3 eV for Cr, +0.3 to +0.4 eV for Fe and +0.2 to +0.9 eV for Co (at most 0.3%), and no other element was tested. A distance between such a line and another element's has that error too, and shifts between like compounds should be surer. On the molecules by which we chose the PAW files, r²SCAN's shifts differed on average from those of all-electron PySCF, whose whole core relaxes, by 0.09 eV for Cl (3%; 7 molecules; 0.03 eV in the final-state part alone), 0.04 eV for Hf (2%; 3 molecules; 0.25 eV in the final-state part alone) and 0.03 eV for O (2%; 8 molecules; 0.05 eV in the final-state part alone). In tests on a few insulators and semiconductors, a line moved by 0.03 eV on average and 0.16 at most with the holes twice as far apart, at the same coverage (21 holes, in PBEsol); by 0.03 eV on average and 0.10 at most with a thicker slab (9 holes, in PBEsol); by 0.01 eV on average and 0.08 at most with a finer k-mesh (15 holes, in PBEsol); by 0.03 eV on average and 0.13 at most with a cutoff of 600 eV and exact projectors (9 holes, in r²SCAN). Between our thin slabs of one compound, the distance of the substrate's own lines from each other varies by up to about 0.4 eV (0.7 in SrTiO₃). A line also depends on its structure: bonds 0.02 Å shorter moved one molecule's Hf 4f by 0.22 eV.", "substrate": {"about": "Its own lines are of a hole on one atom near the clean slab's middle, which is only 6 Å under its outermost atoms, moved by their initial-state shifts to the mean of that element's atoms there.", "binding_energy_eV": {"Hf 4f7/2": {"r²SCAN": 23.14, "HSE06": 23.13, "PBEsol": 22.65}, "O 1s": {"r²SCAN": 537.05, "HSE06": 537.04, "PBEsol": 537.06}}, "standard_deviation_of_those_atoms'_levels_in_r²SCAN_eV": {"Hf": 0.06, "O": 0.36}, "electronic_permittivity_in_the_slab's_middle_in_r²SCAN": 4.6}, "lines": [{"line": "Cl 2p3/2", "atom": "Cl1", "which_is": "Cl bonded to Hf", "atoms_like_it_with_itself": 3, "bond_lengths_ang": {"Hf": [2.42]}, "height_over_the_clean_face's_outermost_heavy_atom_ang": 0.0, "binding_energy_eV": {"r²SCAN": 203.9, "HSE06": 203.9, "PBEsol": 203.88}, "in_r²SCAN": {"bader_charge_without_and_with_the_hole_e": [-0.66, 0.06], "correction_for_the_hole's_images_already_included_eV": 2.6}}, {"line": "Hf 4f7/2", "atom": "Hf2", "which_is": "Hf bonded to 4 O and 3 Cl", "atoms_like_it_with_itself": 3, "bond_lengths_ang": {"O": [2.01, 2.02, 2.02, 2.18], "Cl": [2.56, 2.56, 2.68]}, "height_over_the_clean_face's_outermost_heavy_atom_ang": -2.1, "binding_energy_eV": {"r²SCAN": 23.29, "HSE06": 23.28, "PBEsol": 22.78}, "shifts": [{"from": "the substrate's own line", "eV": {"r²SCAN": 0.15, "HSE06": 0.15, "PBEsol": 0.14}, "initial-state_part_in_r²SCAN_eV": 0.12, "final-state_part_in_r²SCAN_eV": 0.03}], "in_r²SCAN": {"bader_charge_without_and_with_the_hole_e": [2.56, 2.66], "correction_for_the_hole's_images_already_included_eV": 2.44}}, {"line": "O 1s", "atom": "O3", "which_is": "O bonded to 3 Hf", "atoms_like_it_with_itself": 9, "bond_lengths_ang": {"Hf": [2.06, 2.1, 2.13]}, "height_over_the_clean_face's_outermost_heavy_atom_ang": -2.8, "binding_energy_eV": {"r²SCAN": 536.71, "HSE06": 536.72, "PBEsol": 536.73}, "shifts": [{"from": "the substrate's own line", "eV": {"r²SCAN": -0.34, "HSE06": -0.33, "PBEsol": -0.33}, "initial-state_part_in_r²SCAN_eV": -0.33, "final-state_part_in_r²SCAN_eV": -0.01}], "in_r²SCAN": {"bader_charge_without_and_with_the_hole_e": [-1.31, -0.8], "range_of_the_like_atoms'_initial-state_shifts_from_this_one_eV": [-0.07, 0.08], "correction_for_the_hole's_images_already_included_eV": 2.42}}, {"line": "Cl 2p3/2", "atom": "Cl4", "which_is": "Cl bonded to 2 Hf", "atoms_like_it_with_itself": 6, "bond_lengths_ang": {"Hf": [2.56, 2.7]}, "height_over_the_clean_face's_outermost_heavy_atom_ang": -0.5, "binding_energy_eV": {"r²SCAN": 204.99, "HSE06": 205.02, "PBEsol": 204.95}, "in_r²SCAN": {"bader_charge_without_and_with_the_hole_e": [-0.65, 0.03], "range_of_the_like_atoms'_initial-state_shifts_from_this_one_eV": [0.0, 0.32], "correction_for_the_hole's_images_already_included_eV": 2.53}}, {"line": "Cl 2p3/2", "atom": "Cl5", "which_is": "Cl bonded to 3 Hf", "atoms_like_it_with_itself": 3, "bond_lengths_ang": {"Hf": [2.5, 2.68, 2.73]}, "height_over_the_clean_face's_outermost_heavy_atom_ang": -1.0, "binding_energy_eV": {"r²SCAN": 206.14, "HSE06": 206.2, "PBEsol": 206.04}, "in_r²SCAN": {"bader_charge_without_and_with_the_hole_e": [-0.65, 0.01], "correction_for_the_hole's_images_already_included_eV": 2.49}}, {"line": "Hf 4f7/2", "atom": "Hf6", "which_is": "Hf bonded to 5 O and 2 Cl", "atoms_like_it_with_itself": 3, "bond_lengths_ang": {"O": [1.98, 2.03, 2.06, 2.17, 2.31], "Cl": [2.42, 2.73]}, "height_over_the_clean_face's_outermost_heavy_atom_ang": -2.3, "binding_energy_eV": {"r²SCAN": 22.78, "HSE06": 22.76, "PBEsol": 22.3}, "shifts": [{"from": "the substrate's own line", "eV": {"r²SCAN": -0.36, "HSE06": -0.37, "PBEsol": -0.34}, "initial-state_part_in_r²SCAN_eV": -0.42, "final-state_part_in_r²SCAN_eV": 0.06}], "in_r²SCAN": {"bader_charge_without_and_with_the_hole_e": [2.59, 2.71], "correction_for_the_hole's_images_already_included_eV": 2.45}}, {"line": "Hf 4f7/2", "atom": "Hf7", "which_is": "Hf bonded to 6 O and Cl", "atoms_like_it_with_itself": 3, "bond_lengths_ang": {"O": [2.04, 2.1, 2.13, 2.15, 2.18, 2.21], "Cl": [2.57]}, "height_over_the_clean_face's_outermost_heavy_atom_ang": -2.9, "binding_energy_eV": {"r²SCAN": 23.36, "HSE06": 23.35, "PBEsol": 22.85}, "shifts": [{"from": "the substrate's own line", "eV": {"r²SCAN": 0.21, "HSE06": 0.22, "PBEsol": 0.2}, "initial-state_part_in_r²SCAN_eV": 0.2, "final-state_part_in_r²SCAN_eV": 0.01}], "in_r²SCAN": {"bader_charge_without_and_with_the_hole_e": [2.62, 2.73], "correction_for_the_hole's_images_already_included_eV": 2.41}}, {"line": "O 1s", "atom": "O8", "which_is": "O bonded to 4 Hf", "atoms_like_it_with_itself": 3, "bond_lengths_ang": {"Hf": [2.08, 2.18, 2.21, 2.31]}, "height_over_the_clean_face's_outermost_heavy_atom_ang": -3.1, "binding_energy_eV": {"r²SCAN": 537.03, "HSE06": 537.06, "PBEsol": 537.05}, "shifts": [{"from": "the substrate's own line", "eV": {"r²SCAN": -0.02, "HSE06": 0.02, "PBEsol": -0.01}, "initial-state_part_in_r²SCAN_eV": -0.01, "final-state_part_in_r²SCAN_eV": -0.01}], "in_r²SCAN": {"bader_charge_without_and_with_the_hole_e": [-1.33, -0.82], "correction_for_the_hole's_images_already_included_eV": 2.4}}], "agreement_of_the_functionals": {"shifts_whose_sign_they_agree_on": 4, "shifts_whose_sign_they_disagree_on": 0, "other_shifts_within_0.1_eV_of_zero_in_one_or_more": 1, "their_mean_span": "0.02 eV, or 10% of the shifts' mean size"}, "structure": {"about": "In Å, with z along the outward normal. The atoms with lines are numbered, and the slab's nearest atoms follow.", "cell_ang": [[11.87, 0.0, 0.0], [-4.945, 11.033, 0.0], [0.0, 0.0, 22.0]], "atoms": ["Cl1 0.00 0.00 0.00", "Hf2 6.74 -0.22 -2.15", "O3 2.69 0.07 -2.78", "Cl4 11.08 3.27 -0.48", "Cl5 8.47 1.48 -1.02", "Hf6 6.99 3.38 -2.29", "Hf7 9.64 -1.99 -2.87", "O8 4.20 -3.67 -3.14", "O 6.60 5.31 -2.48", "O 7.97 -0.76 -3.64", "O 5.94 -2.04 -2.48", "O 5.95 1.64 -2.17", "O 11.56 -2.04 -2.17", "O 8.96 3.75 -2.78", "Hf 0.72 -0.30 -2.29", "Hf 3.95 -1.64 -2.71", "Hf 4.04 1.69 -2.87", "O 8.30 -3.61 -2.78", "O 9.85 -1.85 -4.99", "O 10.67 -3.76 -3.54", "O 6.98 2.86 -4.40", "O 5.07 -0.08 -3.54", "O 10.46 0.01 -3.14", "Hf 3.37 -5.67 -2.87", "Hf 4.65 -3.60 -5.30", "O 4.86 3.69 -3.14", "Hf 6.33 -3.97 -2.29", "Cl 6.26 3.68 0.00", "Hf 10.22 2.03 -2.71", "O 12.22 5.32 -2.17", "Hf 13.00 3.45 -2.15", "Cl 8.40 -1.50 -0.68"]}, "run_times": ["the ground state of a slab in VASP, in PBEsol and then r²SCAN and then HSE06, with its answer to a field (120 atoms): 4,115 s on 16 vCPUs (AMD EPYC).", "a core hole of a slab in VASP, in PBEsol and then r²SCAN and then HSE06, 10 runs (120 atoms): 1,489 to 4,345 s each on 16 vCPUs (AMD EPYC, Intel Xeon)."]}